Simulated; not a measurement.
{"material": "amorphous Al₇₀Si₃₀ oxynitride with 39% N", "nominal_atomic_percent": {"Al": 29.4, "N": 22.62, "O": 35.38, "Si": 12.6}, "how_its_cells_were_made": "The learned potential PET-MAD-S 1.6 cooled 6 melts of about 100 atoms (starting temperature 3800 to 4200 K) at 83 to 91 K/ps, with its pressure corrected to DFT's, to 45% of their starting temperature, and then to 300 K in a few ps. VASP, in r²SCAN+rVV10 without spin, then relaxed each glass's atoms and volume at 0 K. Springs kept the hot anions from pairing. So fast a quench leaves more disorder than a real glass has, and the composition may really crystallise or unmix.", "cell": "Number 2 of 6. One cell's values scatter about the glass's.", "atoms_in_the_cell": {"Al": 30, "N": 22, "O": 36, "Si": 12}, "structure": {"method": "A learned potential's quench, last relaxed in r²SCAN+rVV10 by our DFT code.", "cubic_cell_side_angstrom": 10.383, "positions_angstrom": {"Al": [[3.12, 0.02, 5.59], [9.66, 2.61, 2.92], [2.71, 7.69, 3.77], [8.6, 8.97, 4.69], [10.22, 7.38, 2.32], [2.63, 4.11, 8.92], [4.76, 8.97, 7.97], [5.07, 5.66, 7.63], [6.03, 1.9, 1.36], [2.45, 5.83, 1.21], [3.9, 1.01, 9.41], [8.25, 10.21, 2.37], [1.19, 5.19, 4.0], [2.97, 2.35, 1.41], [9.52, 1.4, 5.21], [3.87, 5.48, 4.94], [10.24, 7.0, 6.8], [4.03, 6.99, 9.66], [0.98, 6.63, 9.6], [10.3, 4.28, 6.7], [6.61, 0.56, 7.36], [0.21, 3.59, 0.22], [0.36, 0.64, 0.86], [7.56, 7.96, 7.92], [3.59, 10.33, 3.09], [10.34, 9.67, 7.16], [7.61, 3.26, 5.73], [2.52, 7.67, 6.91], [1.99, 2.5, 4.12], [6.38, 8.77, 0.49]], "N": [[3.85, 8.76, 2.07], [0.48, 1.2, 4.01], [9.76, 9.01, 3.19], [4.4, 6.28, 1.06], [0.02, 5.57, 5.38], [1.36, 4.94, 10.19], [9.5, 10.13, 10.26], [2.91, 2.31, 8.71], [1.54, 6.56, 2.73], [7.32, 9.95, 3.92], [4.1, 7.22, 7.8], [9.32, 2.72, 6.52], [1.41, 9.83, 1.72], [8.06, 0.92, 8.38], [6.97, 0.05, 0.9], [2.28, 9.46, 4.22], [0.54, 0.95, 7.69], [2.35, 7.5, 0.04], [9.42, 8.26, 8.09], [4.33, 4.96, 9.26], [6.13, 3.9, 1.23], [3.11, 1.66, 3.01]], "O": [[7.09, 3.78, 7.45], [9.06, 6.3, 3.11], [7.9, 4.92, 9.79], [7.53, 2.26, 0.17], [7.72, 4.89, 5.04], [4.46, 1.7, 0.56], [0.9, 8.44, 6.34], [9.31, 5.41, 7.7], [2.68, 4.27, 4.45], [9.16, 3.8, 1.4], [2.68, 6.79, 5.34], [1.22, 2.21, 0.8], [6.84, 6.32, 7.88], [3.28, 9.42, 6.99], [4.91, 4.9, 6.12], [7.65, 8.18, 9.77], [3.36, 4.08, 1.28], [1.45, 3.71, 7.35], [8.44, 2.46, 4.2], [6.42, 7.79, 1.94], [2.93, 10.07, 9.98], [9.32, 1.2, 1.88], [1.3, 6.59, 7.87], [6.58, 1.53, 5.8], [2.51, 1.68, 5.93], [5.13, 0.43, 8.3], [10.03, 7.41, 0.35], [8.61, 7.4, 5.57], [4.42, 6.76, 3.69], [6.47, 9.11, 7.18], [4.69, 0.05, 4.65], [5.1, 8.47, 9.73], [9.16, 10.17, 5.9], [0.65, 3.65, 3.3], [9.77, 2.86, 9.25], [6.01, 1.71, 3.08]], "Si": [[8.05, 0.72, 10.09], [7.8, 4.99, 8.18], [0.86, 10.01, 3.38], [8.84, 5.95, 4.67], [7.69, 3.86, 0.6], [2.62, 9.02, 0.8], [6.19, 0.73, 4.33], [4.78, 4.68, 0.59], [9.47, 1.86, 8.02], [1.87, 2.04, 7.44], [9.26, 8.54, 9.78], [4.91, 7.38, 2.23]]}}, "density": {"method": "The volume that VASP's r²SCAN+rVV10 gave after the learned potential's quench.", "known_error": "It was 4% from the measured density (root mean square) in 45 oxide glasses and dense films.", "g_per_cm3": 3.01}, "thermal_conductivity": {"method": "Calculated by the harmonic theory of Allen and Feldman, in r²SCAN+rVV10 without spin, by our plane-wave PAW DFT code. That relaxed the cell's atoms again at its volume, to 0.003 eV/Å, and found its force constants by perturbation theory, at 500 eV and Γ. They were interpolated to 4×4×4 wavevectors, with the long-ranged forces of the Born charges. A mode's diffusivity sums its couplings to the others by the heat flux, and we gave that sum's delta function a Gaussian's standard deviation of 1.6 meV, which is four spacings of the lower half of the modes. The modes have Bose–Einstein statistics, and the structure is frozen at every temperature. Anharmonicity, the long free paths of sound waves, any electrons' heat and a film's interfaces are left out.", "known_error": "It usually reads low, and it failed its check on films. For about 55 bulk oxide glasses at room temperature, it gave a median 0.8 of the measured value, and 0.65 to 1.1 for eight in ten. About a quarter of those were measured as diffusivities, which we multiplied by our own heat capacities. For 19 oxide and nitride films the median was 0.8 too, but that range was 0.5 to 1.6, and it predicted the changes between one laboratory's films no better than assuming none. In–Zn and In–Ga–Zn oxides read 0.45 to 0.75, and no oxide of Hf or Zr could be checked. Other temperatures are nearly unchecked, and the cold values can be much lower still, as Si₃N₄'s was at 100 K.", "cautions": ["Some of these results are doubtful; see the notes after them."], "at_300_k_w_per_m_k": 1.3, "along_x_y_and_z_at_300_k_w_per_m_k": [1.26, 1.4, 1.23], "by_temperature_w_per_m_k": {"100 K": 0.5, "150 K": 0.79, "200 K": 1.01, "250 K": 1.18, "300 K": 1.3, "400 K": 1.46, "500 K": 1.55, "600 K": 1.61}, "notes_on_the_results": {"cautions": ["In this cell, halving or doubling the Gaussian changes the value at 100 K by 15%."]}}, "dielectric_response": {"method": "Perturbation theory in r²SCAN+rVV10 by our DFT code, on a shifted 2×2×2 mesh, with the ions' part from the harmonic modes at Γ. One soft mode can dominate that part in a cell.", "known_error": "These weren't themselves checked against measurements. In 356 oxide cells both constants were a median 2% above those of a method in VASP, whose static constant erred by about 25% against measured oxides. That one was 1.6 to 1.8 times too high for five of nine films with much La or Zr, and only 0.4 to 0.6 of the four highest measured constants, those of Nb₂O₅, SrTa₂O₆, LaLuO₃ and a bismuth borate.", "electronic_dielectric_constant": 3.22, "static_dielectric_constant": 8.23, "mean_born_charges_e": {"Al": 2.71, "N": -2.23, "O": -1.93, "Si": 3.09}}, "run_times": ["r²SCAN+rVV10 relaxation, perturbation theory with a field and Allen–Feldman sums in our DFT code (100 atoms): 417 s on 16 vCPUs (AMD EPYC)."]}